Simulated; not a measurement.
{"formula": "Ru2MnSi", "space_group": "Fm-3m", "property": "relaxed structure and ground state", "method": {"name": "rVV10", "program": "VASP 6.6.1", "in_general": "The crystal is relaxed with density functional theory in VASP, a plane-wave PAW code, using rVV10, a nonlocal van der Waals functional, with spin. DFT starts from a learned potential's guess (PET-MAD or PET-OMat) where that lies near the starting structure, and from the starting structure too where the guess goes far. A few collinear magnetic orders are tried wherever a moment survives, and the relaxation keeps the starting symmetry unless such an order lowers it. All this is at 0 K, for perfectly ordered crystals, without zero-point energy, spin–orbit coupling or a Hubbard U. VASP gives the energies, forces and stresses, and our own optimiser moves the atoms and the cell, with the stress corrected for the finite cutoff.", "caveats": ["This functional's exchange is a GGA's, which makes a magnetic insulator's gap far too narrow, or closes it. In our test rev-vdW-DF2 gave NiCl₂ 1.0 eV, where HSE06 gave 4.2."]}, "notes": ["This functional's exchange is a GGA's, which makes a magnetic insulator's gap far too narrow, or closes it. In our test rev-vdW-DF2 gave NiCl₂ 1.0 eV, where HSE06 gave 4.2."], "structure": {"cell": {"a": 5.944}, "sites": [["Ru", "8c", 0.25, 0.25, 0.25], ["Mn", "4a", 0, 0, 0], ["Si", "4b", 0.5, 0.5, 0.5]], "relaxed_in": "rVV10", "starting_structure": "a calculated one from the Materials Cloud three-dimensional crystals database, as copied in the data set Massive Atomic Diversity", "before_relaxation": {"space_group": "Fm-3m", "cell": {"a": 5.844}, "sites": [["Ru", "8c", 0.25, 0.25, 0.25], ["Mn", "4a", 0, 0, 0], ["Si", "4b", 0.5, 0.5, 0.5]]}}, "values": {"volume_Å3_per_atom": 13.12, "density_g_per_cm3": 9.02, "formation_energy_eV_per_atom": -0.386, "band_gap_eV": 0.0, "magnetic_order": "antiferromagnetic", "net_spin_moment_μB_per_formula_unit": 0.0, "largest_atomic_spin_moment_μB": 2.86}, "notes_on_the_results": {"notes": ["Relaxed Ru₂MnSi: space group Fm-3m, 4 atoms in the primitive cell, 13.12 Å³ per atom, 9.02 g/cm³", "Neighbours: Ru has 4 Si at 2.57 Å, 4 Mn at 2.57 Å and 6 Ru at 2.97 Å. Mn has 8 Ru at 2.57 Å and 6 Si at 2.97 Å. Si has 8 Ru at 2.57 Å and 6 Mn at 2.97 Å.", "Formation energy: −0.386 eV per atom, from hcp Ru (space group P6_3/mmc), antiferromagnetic γ-Mn (space group I4/mmm, not its usual form) and Si (space group Fd-3m).", "Magnetism: antiferromagnetic, with no net moment. Spins are opposed in half of the Mn–Mn pairs at 4.20 Å and in all at 5.94 Å. The spins form alternating (111) layers, 3.4 Å apart. The moments within atomic spheres, whose radii are about 0.4 of each atom's shortest bond and so grow with it, are Ru ±0.10, Mn ±2.86 μB.", "This is the lowest state found from five collinear starts. On the structure relaxed from parallel spins, rougher runs with fewer k-points give the states these energies in meV per Mn, by the share of Mn–Mn pairs that are opposed: this order (half at 4.20 Å and all at 5.94 Å), −32; parallel, 0; 2/3 at 4.20 Å and none at 5.94 Å, +54; 2/3 at 4.20 Å and 1/3 at 5.94 Å, +69. With each relaxed and with the full k-points, this state lies 31 meV per Mn below parallel spins. The list leaves out the state without moments, which lies at +983.", "Band gap (rVV10): none, so it is a metal. The density of states at the Fermi level, averaged over about 0.1 eV, is 0.64 per eV per atom."]}, "run_times": {"this_calculation": ["VASP, rVV10 single point, 8 runs: from 13 s (4 atoms, 5×5×5 k-mesh, spin-polarised, light settings) to 2.6 min (8 atoms, 500 k-points, spin-polarised) on 16 vCPUs, summing to 8.6 min.", "VASP, rVV10 single point (16 atoms, 128 k-points, spin-polarised, light settings): 3.8 min on 32 vCPUs (Intel Xeon).", "The learned potential PET-OMat, finite-difference Hessian to precondition DFT's relaxation, 4 runs: from 7 s (4 atoms) to 7 s (8 atoms) on 4 vCPUs (Intel Xeon), summing to 28 s.", "VASP, rVV10 relaxation, 4 runs (spin-polarised, 3 steps): from 2.9 min (4 atoms, 7×7×7 k-mesh) to 9.7 min (8 atoms, 500 k-points) on 16 vCPUs, summing to 19 min.", "VASP, rVV10 single point with band energies (8 atoms, 500 k-points, bands at 150 k-points, spin-polarised): 6.9 min on 16 vCPUs (AMD EPYC).", "Together these used 11 vCPU-hours."]}}